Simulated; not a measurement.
{"formula": "Cu2Nb8O21", "space_group": "C2/m", "property": "spin–orbit splittings at the band edges", "method": {"name": "r²SCAN with spin–orbit coupling", "program": "dft", "known_error": "In our tests on 11 semiconductors with no atom heavier than tellurium, r²SCAN's split-off energies were typically 5% under the measured ones (in Carrier and Wei, arXiv:cond-mat/0403409), while its gaps are usually too narrow, and its spin splittings have had only one test against measurement (Sakano et al., arXiv:1205.3005)."}, "notes": ["The bands, and so the gap, were made self-consistent with spin–orbit coupling, with no atom moved.", "The crystal has an inversion, which with time reversal keeps every level twofold, so no band's spins are split.", "Coordinates of k are in the reciprocal axes of the conventional cell.", "The remaining notes are on the crystal's structure and ground state.", "r²SCAN binds monovalent Cu in oxides too weakly against divalent Cu and the metal, by about 0.1 eV for each Cu atom in our test against measurement. So it makes Cu₂O unstable against CuO and Cu, though the real one is stable.", "r²SCAN puts Cu's and Ag's filled d levels too high, so such a compound's gap is typically 0.8 to 1.5 eV too narrow, and can close."], "values": {"r²SCAN_gap_without_the_coupling_eV": 1.04, "r²SCAN_gap_with_the_coupling_eV": 1.02, "valence_top_at": "zone-boundary point k = (1, 0, 0)", "conduction_bottom_at": "near k = (1, 0.27, −0.5)", "valence_spin_splitting_meV": 0, "valence_spin_splitting_coefficient_α_eV_Å": 0, "conduction_spin_splitting_meV": 0, "conduction_spin_splitting_coefficient_α_eV_Å": 0}, "measured": ["Measured: band gap 1.65 eV (powder, UV-vis diffuse reflectance)."], "structure": {"cell": {"a": 10.574, "b": 6.433, "c": 10.192, "beta": 100.25}, "sites": [["Cu", "4g", 0, 0.2497, 0], ["Nb", "4i", 0.0015, 0, 0.6857], ["Nb", "4i", 0.2445, 0, 0.9353], ["Nb", "4i", 0.3008, 0, 0.2725], ["Nb", "4i", 0.3797, 0, 0.666], ["O", "2c", 0, 0, 0.5], ["O", "4i", 0.0508, 0, 0.8899], ["O", "4i", 0.2028, 0, 0.7248], ["O", "4i", 0.3368, 0, 0.4898], ["O", "4i", 0.4119, 0, 0.8909], ["O", "8j", 0.0461, 0.3144, 0.688], ["O", "8j", 0.1579, 0.1838, 0.3129], ["O", "8j", 0.2297, 0.3197, 0.8927]], "relaxed_in": "r²SCAN", "starting_structure": "a measured one from the Crystallography Open Database"}, "ground_state": {"method": "r²SCAN", "program": "dft", "energy_above_hull_meV_per_atom": 12, "magnetic_order": "none"}, "notes_on_the_results": {"notes": ["Without the coupling, neither edge is a threefold level that lies clear of the other bands, so no split-off energy is given."]}, "run_times": {"this_property": ["r²SCAN+SOC single point with band energies (31 atoms, 30 k-points, with a search for the band edges): 29 min on 16 vCPUs (AMD EPYC)."]}}